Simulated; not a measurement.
{"formula": "GaSn2Sb", "space_group": "I-42d", "property": "relaxed structure and formation energy", "method": {"name": "r²SCAN+rVV10", "program": "dft", "known_error": "On compounds with a large volume per atom in our tests, it missed measured formation enthalpies by 0.06 eV per atom and volumes by 1.7% on average. Its competing phases and elements may have used one too. Put on one zero, their energies agreed within 0.13 meV per atom in nine of ten, but about one magnetic run in fifty ended in another state."}, "notes": ["A learned potential took the relaxation's first steps, and DFT finished it. No distortion of lower symmetry was looked for, except any that an order of spins or orbitals brings, so the crystal may be unstable against one.", "The values with spin–orbit coupling rest on a further run, with no atom moved. All the others leave it out.", "The hull is built from a list of measured and predicted phases of these elements, in the same method. Most of those were relaxed by a learned potential and then loosely by DFT, which in a few left the potential's cell as it was.", "Our list of phases has no other structure of this formula, so none was compared."], "caution": "Some of these results are doubtful; see the notes after them.", "values": {"formation_energy_eV_per_atom": -0.021, "energy_above_hull_meV_per_atom": 82, "cohesive_energy_eV_per_atom": 3.21, "band_gap_eV": 0.0, "states_at_fermi_level_per_eV_per_atom": 0.007, "unenhanced_sommerfeld_coefficient_mJ_per_K2_per_mol_of_atoms": 0.017, "density_g_per_cm3": 5.59, "volume_Å3_per_atom": 31.85, "magnetic_order": "none", "formation_energy_with_spin_orbit_eV_per_atom": -0.021, "band_gap_with_spin_orbit_eV": 0.0, "states_at_fermi_level_with_spin_orbit_per_eV_per_atom": 0.004, "dimensions_of_bonding": 3, "is_polar": false, "nearest_neighbours_Å": {"Ga–Sn": 2.64, "Sn–Sb": 2.86}, "neighbours": {"Ga": "4 Sn at 2.64 Å [tetrahedron]", "Sn": "2 Ga at 2.64 Å and 2 Sb at 2.86 Å", "Sb": "4 Sn at 2.86 Å [tetrahedron]"}, "lowest_mixture_of_other_formulas": [{"formula": "GaSb", "space_group": "F-43m", "share_of_atoms": 0.5, "formation_energy_eV_per_atom": -0.206, "structure_is_from": "the Materials Project"}, {"formula": "Sn", "share_of_atoms": 0.5}], "energy_above_that_mixture_meV_per_atom": 82}, "structure": {"cell": {"a": 6.331, "c": 12.716}, "sites": [["Ga", "4a", 0, 0, 0], ["Sn", "8d", 0.2192, 0.25, 0.125], ["Sb", "4b", 0, 0, 0.5]], "relaxed_in": "r²SCAN+rVV10", "before_relaxation": {"source": "a calculated one from the Alexandria database", "space_group": "I-42d", "cell": {"a": 6.435, "c": 12.961}, "sites": [["Ga", "4a", 0, 0, 0], ["Sn", "8d", 0.2206, 0.25, 0.125], ["Sb", "4b", 0, 0, 0.5]]}}, "notes_on_the_results": {"notes": ["The states at the Fermi level are averaged over about 0.1 eV. The mesh of k-points doesn't resolve so few, so they and the Sommerfeld coefficient are only rough.", "The formation energy is relative to α-Ga, grey Sn and rhombohedral Sb.", "No moments survive from a start with parallel spins.", "Any gap is under 0.05 eV, as the valence and conduction bands touch or nearly do. They are at most 0.01 eV apart.", "With spin–orbit coupling it has no gap, as the valence and conduction bands overlap by at least 0.04 eV. Without it there is none, as they touch.", "Its bands, in r²SCAN+rVV10, touch or overlap only slightly, and that functional can close a real gap."]}, "run_times": {"relaxation_and_ground_state": ["The learned potential PET-MAD, first guess at the structure, which DFT may not use (8 atoms): 11 s on 4 vCPUs (AMD EPYC).", "r²SCAN+rVV10 single point, 4 runs (8 atoms): from 7 s (147 k-points, light settings) to 19 s (147 k-points, spin-polarised, light settings) on 4 vCPUs, summing to 57 s.", "r²SCAN+rVV10 relaxation (8 atoms, 147 k-points, 4 steps): 6 s on 16 vCPUs (AMD EPYC).", "r²SCAN+rVV10 single point with band energies, 2 runs (8 atoms, 200 k-points): 21 s (bands at 4 k-points) and 44 s (bands at 99 k-points) on 4 vCPUs (Intel Xeon).", "r²SCAN+rVV10 single point with band energies (8 atoms, 200 k-points, bands at 278 k-points): 3 s on one H100 GPU.", "r²SCAN+rVV10 single point with density of states (8 atoms, 75 k-points, 600-point k-mesh for the density of states): 33 s on 4 vCPUs (Intel Xeon 6975P-C).", "r²SCAN+rVV10+SOC single point with density of states (8 atoms, 75 k-points, 600-point k-mesh for the density of states): 3.8 min on 4 vCPUs (Intel Xeon).", "r²SCAN+rVV10+SOC single point with band energies (8 atoms, 75 k-points, bands at 8 k-points): 32 s on 4 vCPUs (Intel Xeon).", "Together these used 30 vCPU-minutes and 3 s of an H100."]}}